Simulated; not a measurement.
{"formula": "GaAl3O6", "space_group": "R-3", "property": "a calculation that gave no result", "of": {"calculation": "a search for hops in a learned potential", "settings": {"ion": "Al", "by": "vacancy"}}, "method": {"name": "a search for hops in a learned potential, for the crystal as relaxed in r²SCAN", "program": "UPET 0.3.1, and the DFT code"}, "notes": ["The remaining notes are on the crystal's structure and ground state.", "The gap in r²SCAN is typically 20 to 30% too narrow, by our tests."], "structure": {"cell": {"a": 4.816, "c": 26.233}, "sites": [["Ga", "6c", 0, 0, 0.0722], ["Al", "6c", 0, 0, 0.1751], ["Al", "6c", 0, 0, 0.3246], ["Al", "6c", 0, 0, 0.4272], ["O", "18f", 0.0011, 0.3114, 0.1259], ["O", "18f", 0.0115, 0.7051, 0.3746]], "relaxed_in": "r²SCAN", "starting_structure": "an ordered model of a disordered alloy, made by putting other elements into a structure from the Materials Project or the Crystallography Open Database and relaxing it with the learned potential PET-OMat"}, "ground_state": {"method": "r²SCAN", "program": "dft", "energy_above_hull_meV_per_atom": 13, "magnetic_order": "none"}, "notes_on_the_results": {"notes": ["No barrier is given for Al by vacancies, since the search in the learned potential failed to reach the saddle of a hop that may decide the barrier, and a second search, in PET-OMat, gave no sound path either. So DFT had no sound path to calculate. The search ran in the learned potential PET-MAD, in a supercell of 80 atoms that repeats every 9.6 Å, with the crystal's lattice held. The vacancy and its saddles were then relaxed again in a cell of 320 atoms (14.2 Å), whose energies are given. The potential has no notion of charge. The vacancy is split, with one Al between two empty sites, Al3 and Al3, that lie 3.82 Å apart (that Al has 6 O at 1.91 Å and 6 Al at 2.84 Å). It is 0.90 eV higher when split, with one Al between two empty sites, Al1 and Al2, that lie 3.92 Å apart (that Al has 6 O at 1.92 Å and 3 Ga at 2.85 Å); 1.23 eV higher at Al3; 1.49 eV higher at Al2; and 1.52 eV higher at Al1. Energies are counted from the vacancy's lowest form. The vacancy's lowest hops are one from the split form on Al3/Al3 to Al3, of 1.91 Å along c, with its saddle at 1.94 eV; one from the split form on Al1/Al2 to Al2, of 1.93 Å along c, at 2.55 eV; one from the split form on Al3/Al3 to Al2, in which 2 atoms move together, by 2.69 and 1.91 Å, at 2.73 eV; one from the split form on Al1/Al2 to Al1, of 1.99 Å along c, at 2.74 eV; one from the split form on Al3/Al3 to the split form on Al1/Al2, in which 3 atoms move together, by 2.69, 1.93 and 1.91 Å, at 2.74 eV (2.32 in the smaller cell). Of 20 candidate hops, 16 were followed to a saddle, and 6 of those proved to be several hops in a row. As the potential relaxes them, without DFT, the hops that it followed to a saddle cross the crystal in all three directions at 2.78 eV, which is at best an upper limit. That figure doesn't count as a value. Halfway along, and roughly relaxed by the potential in the smaller cell, one hop whose saddle wasn't reached lies at 2.52 eV. The search broke down there, so that is no result. Its band had its highest image at 2.53 eV when given up, which is no result either. The search was then repeated with PET-OMat as the potential. As the potential relaxes them, without DFT, the hops that it followed to a saddle cross the crystal in the ab plane at 2.94 eV, which is at best an upper limit. That figure doesn't count as a value. Halfway along, and roughly relaxed by the potential in the smaller cell, one hop whose saddle wasn't reached lies at 1.26 eV. The search broke down there, so that is no result. Its band had its highest image at 35.85 eV when given up, which is no result either. Every barrier, place, length and energy here, but the perfect crystal's, comes from structures that the learned potential relaxed and DFT didn't. Fixed settings of the search for hops, unless a run says otherwise: BFGS relaxes the defect's forms to 0.015 eV/Å or for 150 steps, whichever comes first. A band starts with 5 to 9 images between its ends, and has springs of 1 eV/Å² and the improved tangent. FIRE moves it to 0.3 eV/Å or for 25 steps, and then, with its top image climbing and looser limits for the others, to 0.04 eV/Å or for 80 steps. A band that passes a resting place is split there. A top image that hasn't settled is then moved on its own, by BFGS. A hop is given up if its ends relax to other places, if over 0.12 eV/Å is left on its top image, or if an atom jumps over 2.2 Å between images. In a larger cell BFGS relaxes each form and saddle to 0.01 eV/Å or for 110 steps, with a saddle kept from moving along its band. Any band still running 120 minutes into the search is stopped, and so is any relaxation at 180 minutes. Within one search, any second potential only recalculates the energies, with no atom moved, and its figures aren't given here.", "In hindsight, the atoms don't move in step in the hops whose moves are 2.69 and 1.91 Å; and 2.69, 1.93 and 1.91 Å, though they're said to move together. At the top of each path, at least one of them has under a third of the fastest one's pace, for the length of its move."]}, "run_times": {"this_calculation": ["The learned potential PET-MAD, relaxations and nudged elastic bands for a vacancy's hops (79 atoms, at least 16 paths, minima and saddles relaxed again with 319 atoms): 62 min on 16 vCPUs (Intel Xeon).", "The learned potential PET-OMat, relaxations and nudged elastic bands for a vacancy's hops (79 atoms, at least 15 paths, minima and saddles relaxed again with 319 atoms): 44 min on 16 vCPUs (Intel Xeon).", "Together these used 28 vCPU-hours."]}}